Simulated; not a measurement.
{"formula": "Ag2AuAlF6", "space_group": "C2/m", "property": "band gap", "method": {"name": "HSE06, without phonons or spin–orbit coupling, but for the values that name the coupling", "program": "dft", "known_error": "In our tests on 80 compounds of Cu or Ag, HSE06 missed the measured gap by 0.35 eV on average, and was usually too narrow."}, "notes": ["HSE06's band edges were sought on its k-mesh, at points where the ground state's bands lie at or near their edges, and where its own levels pointed to a narrower gap. So a place that symmetry doesn't fix is usually taken from those bands, and is only rough.", "The change that spin–orbit coupling makes to the gap is from HSE06 made self-consistent with it.", "Coordinates of k are in the reciprocal axes of the conventional cell."], "structure": {"cell": {"a": 6.937, "b": 8.334, "c": 5.043, "beta": 111.84}, "sites": [["Ag", "4g", 0, 0.1757, 0], ["Au", "2c", 0, 0, 0.5], ["Al", "2d", 0, 0.5, 0.5], ["F", "4i", 0.3141, 0, 0.6873], ["F", "8j", 0.149, 0.3477, 0.7383]], "relaxed_in": "r²SCAN", "starting_structure": "a calculated one from the Alexandria database"}, "values": {"band_gap_eV": 3.02, "gap_type": "indirect", "valence_top_at": "near k = (0.18, 0, 0.15)", "conduction_bottom_at": "Γ", "least_direct_gap_eV": 3.11, "least_direct_gap_at": "Γ", "band_gap_with_spin_orbit_eV": 2.98, "least_direct_gap_with_spin_orbit_eV": 3.09}, "ground_state": {"method": "r²SCAN", "program": "dft", "energy_above_hull_meV_per_atom": 47, "band_gap_eV": 1.8, "band_gap_with_spin_orbit_eV": 1.78, "magnetic_order": "none"}, "run_times": {"this_property": ["HSE06 single point with band energies, 2 runs (10 atoms): 9 s (24 k-points, bands at 1 k-point) and 19 s (80 k-points, bands at 5 k-points) on 16 vCPUs (AMD EPYC).", "HSE06+SOC single point with band energies (10 atoms, 24 k-points, bands at 1 k-point): 57 s on 16 vCPUs (AMD EPYC).", "Together these used 23 vCPU-minutes."]}}